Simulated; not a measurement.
{"formula": "Cd(CH4N2S)2(SCN)2·2H2O", "space_group": "P-1", "property": "point defect", "of": {"defect": "S vacancy", "site_is_one_of": [["S", "2i", 0.2424, 0.6621, 0.0414], ["S", "2i", 0.2591, 0.1133, 0.6981]]}, "method": {"name": "DD-RSH-CAM supercell at one k-point, with the atoms held where r²SCAN+rVV10 left them after a search in PBEsol, and corrected for its size", "program": "VASP 6.6.1, with our DFT code for the band gap and the permittivities, and pydefect 0.10.1 for the correction", "known_error": "Seven anion vacancies' levels were 0.2 eV from measured ones on average."}, "notes": ["Charges from +2 to −2 were calculated, in a supercell of 116 atoms whose images lie 10.3 Å apart. There, at one mean-value k-point, away from Γ, VASP relaxed ten defect structures with PBEsol, and then, with r²SCAN+rVV10, the best at each charge that the defect held. A relaxation stops, often at its first step in the second functional, once it is predicted to gain under 4 meV more in the first or 8 meV in the second, and that gain is counted. One that runs out of steps may have up to 50 meV left. The size correction (after Kumagai and Oba) uses a static permittivity of 4.7 to 6.5 by axis.", "Only the nearest neighbours are listed, so longer bonds may be left out.", "In our tests on nine oxides of Zn, Cd or main-group metals, DD-RSH-CAM's gap was always wider than the measured one, by 0.7 eV on average. So this gap may be too wide, and levels may lie nearer one edge or both than is given.", "The remaining notes are on the crystal's structure and ground state.", "The gap in r²SCAN+rVV10 is typically 20 to 30% too narrow, by our tests."], "caution": "Some of these results are doubtful; see the notes after them.", "structure": {"cell": {"a": 5.76, "b": 7.15, "c": 8.66, "alpha": 75.14, "beta": 77.95, "gamma": 89.74}, "sites": [["Cd", "1a", 0, 0, 0], ["C", "2i", 0.0767, 0.2039, 0.5646], ["C", "2i", 0.4949, 0.2272, 0.0258], ["O", "2i", 0.3088, 0.5721, 0.6831], ["N", "2i", 0.1527, 0.8458, 0.4002], ["N", "2i", 0.1701, 0.3281, 0.4224], ["N", "2i", 0.3062, 0.1471, 0.0765], ["H", "2i", 0.0651, 0.3797, 0.3423], ["H", "2i", 0.2255, 0.9452, 0.2947], ["H", "2i", 0.2567, 0.7861, 0.4793], ["H", "2i", 0.2858, 0.593, 0.7922], ["H", "2i", 0.3061, 0.4312, 0.6999], ["H", "2i", 0.3475, 0.3639, 0.39], ["S", "2i", 0.2424, 0.6621, 0.0414], ["S", "2i", 0.2591, 0.1133, 0.6981]], "relaxed_in": "r²SCAN+rVV10", "starting_structure": "a measured one from the Crystallography Open Database"}, "values": {"host_band_gap_eV": 6.47, "stable_charges": null, "transition_levels": [{"charges": "0/-2", "above_valence_band_eV": null, "below_conduction_band_eV": null}]}, "ground_state": {"method": "r²SCAN+rVV10", "program": "our DFT code", "energy_above_hull_meV_per_atom": 88, "magnetic_order": "none"}, "notes_on_the_results": {"notes": ["VASP then ran DD-RSH-CAM on three of the defect's structures and on the perfect cell, with the atoms held. Those are the states that were stable in r²SCAN or might become so, and the hybrid hasn't tested any other charge. The valence-band top is the perfect cell's highest level, moved by r²SCAN's step from its k-point to the true top, and the gap of 6.5 eV is DD-RSH-CAM's by our DFT code. DD-RSH-CAM's share of exact exchange falls from 100% at short range to 32% at long range, which is the inverse of the crystal's electronic permittivity, and is half way between at 0.4 Å.", "The study in r²SCAN has these doubts. At a charge of −2, but for the move of the conduction-band bottom to HSE06's, electrons are bound hardly more deeply than in the perfect crystal, if at all, and may lie on the host. So that charge isn't counted. Whether a charge more negative than 0 is stable isn't known, since that turns on an energy that this method can't give. The hybrid ran only on its structures, so a level beside a charge of −2 isn't settled here either.", "As the Fermi level rises through the gap, the defect's charge seems to go from 0 to −2. (0/−2) isn't settled, and came out 5.21 eV above the valence-band top and 1.26 eV below the conduction-band bottom. It takes more than one electron at once, but there the charge −1 lies 0.10 eV higher, so near that a negative U isn't shown. No positive state was found to be stable in the gap.", "Counting from the valence-band top, the study from r²SCAN+rVV10's energies, in HSE06's gap of 4.7 eV, has (0/−2) at 4.02 eV. That puts (0/−2) 0.71 eV below HSE06's conduction-band bottom. Not all of that study's levels are settled.", "At a charge of 0, its nearest C (at first 1.63 Å away) moves about 0.25 Å inwards. At a charge of −2, one Cd atom nearby moves 1.6 Å towards the site, and then has 4 N at 2.90 to 3.62 Å, 5 H at 2.92 to 3.20 Å, 1 C at 2.97 Å, 3 S at 3.31 to 3.76 Å and 2 O at 3.45 to 3.67 Å.", "At a charge of −2, DD-RSH-CAM leaves a force of 1.6 eV/Å, net of any in the perfect cell, on an atom, so that state might gain up to some tenths of an eV by relaxing.", "It didn't settle on every site, so a lower one may have been missed.", "The remaining notes are on the crystal's structure and ground state.", "Its volume ends 5% smaller than in the measured structure from which it began. The calculation leaves out thermal and zero-point expansion."]}, "run_times": {"this_property": ["Our DFT code, r²SCAN DFPT permittivity and Born charges with their ground state (29 atoms, 36 k-points, further k-points of its own for the field's response): 16 s on 16 vCPUs (AMD EPYC).", "Our DFT code, RPA@r²SCAN dielectric matrix at one q-point with its ground state (29 atoms, 2 k-points, 1,405 empty bands, 150 eV screening cutoff): 33 s on 16 vCPUs (Intel Xeon).", "Our DFT code, DD-RSH-CAM single point (29 atoms, 18 k-points): 73 s on 16 vCPUs (Intel Xeon).", "Our DFT code, DD-RSH-CAM's screened stand-in single point with band energies (29 atoms, 18 k-points, bands at 5 k-points): 3.0 min on 16 vCPUs (Intel Xeon).", "Our DFT code, r²SCAN single point, 2 runs (29 atoms): 7 s (36 k-points) and 13 s (128 k-points) on 16 vCPUs (AMD EPYC).", "Our DFT code, r²SCAN single point with band energies, 4 runs (29 atoms, 36 k-points): from 8 s (bands at 45 k-points) to 11 s (bands at 71 k-points) on 16 vCPUs (AMD EPYC), summing to 38 s.", "Our DFT code, HSE06 single point with band energies (29 atoms, 18 k-points, bands at 5 k-points): 1.9 min on 16 vCPUs (AMD EPYC).", "Our DFT code, r²SCAN single point with band energies (29 atoms, 60 k-points, bands at 4 k-points): 8 s on 16 vCPUs (AMD EPYC).", "Our DFT code, r²SCAN DFPT Γ-point phonons, permittivity and Born charges with their ground state (29 atoms, 36 k-points, further k-points of its own for the field's response): 68 s on 16 vCPUs (AMD EPYC).", "pydefect, finite-size charge corrections, 11 runs: 2 to 3 s each on 4 vCPUs, summing to 27 s.", "Its runs, timed or not, include those on the perfect crystal, and the semilocal search for the defect's structures."]}}